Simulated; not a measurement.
{"formula": "Nb2IrPd2", "space_group": "Immm", "property": "plasma frequency and Fermi velocity", "method": {"name": "r²SCAN", "program": "The DFT code and BoltzTraP2 26.3.1", "known_error": "In our tests on 28 metals, its plasma frequencies missed the measured ones by 13% in the median and were mostly too high, most of all in the magnets Fe and FeSn, at 1.7 and 2.6 times the measured."}, "notes": ["BoltzTraP2 interpolated the bands from 507 irreducible k-points. The sums over the Fermi surface are at 300 K, without spin–orbit coupling. The plasma frequency is Drude's, unscreened. All electrons are taken to have one mean free path λ, which isn't calculated. Correlations that make electrons heavier are left out."], "structure": {"cell": {"a": 2.82, "b": 3.87, "c": 14.401}, "sites": [["Nb", "4i", 0, 0, 0.3969], ["Ir", "2a", 0, 0, 0], ["Pd", "4i", 0, 0, 0.2001]], "relaxed_in": "r²SCAN", "starting_structure": "a calculated one from the Alexandria database"}, "values": {"plasma_frequency_eV": 5.56, "rms_fermi_velocity_1e5_m_per_s": 4.76, "resistivity_times_mean_free_path_1e-16_ohm_m2": 8.15, "lowest_plasma_frequency_eV": 3.08, "highest_plasma_frequency_eV": 7.09, "resistivity_times_mean_free_path_along_best_axis_1e-16_ohm_m2": 5.29, "resistivity_times_mean_free_path_along_worst_axis_1e-16_ohm_m2": 21.8}, "ground_state": {"method": "r²SCAN", "program": "dft", "energy_above_hull_meV_per_atom": 39, "magnetic_order": "none"}, "notes_on_the_results": {"notes": ["The plasma frequency is 7.09 eV along a, 5.74 along b and 3.08 along c, with a root mean square of 5.56. On their own k-mesh, these sums have 0.82 states per eV and atom at the Fermi level.", "The resistivity times λ is 5.29 × 10⁻¹⁶ Ω m² along a, 7.50 along b and 21.8 along c, with a harmonic mean of 8.15."]}, "run_times": {"this_property": ["r²SCAN single point with band energies, 3 runs (5 atoms, 560 k-points): from 16 s (bands at 176 k-points) to 18 s (bands at 320 k-points) on 4 vCPUs (AMD EPYC), summing to 52 s.", "BoltzTraP2, band interpolation and Boltzmann transport, 2 runs (5 atoms, 6 bands): 13 s (176 irreducible k-points) and 13 s (507 irreducible k-points) on 4 vCPUs (Intel Xeon).", "Together these used 5.2 vCPU-minutes."]}}